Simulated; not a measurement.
{"formula": "Ca2GeO4", "space_group": "Pnma", "property": "point defect", "of": {"defect": "Ge on Ca's site", "site": ["Ca", "4a", 0, 0, 0]}, "method": {"name": "HSE06 supercell at one k-point, with the atoms relaxed from where r²SCAN left them after a search in PBEsol, and corrected for its size, with r²SCAN's changes of energy in a larger supercell of 280 atoms", "program": "VASP 6.6.1, with our DFT code for the band gap and the permittivities, and pydefect 0.10.1 for the correction", "known_error": "This sort of defect wasn't checked systematically, but donors' levels deeper than 0.1 eV were 0.3 eV from measured ones on average, and anion vacancies' 0.5 eV; those tests had no larger supercell and no relaxation in the hybrid."}, "notes": ["Only the nearest neighbours are listed, so longer bonds may be left out. An element's sites are numbered in the order in which the structure lists them.", "The remaining notes are on the crystal's structure and ground state.", "The gap in r²SCAN is typically 20 to 30% too narrow, by our tests."], "caution": "Some of these results are doubtful; see the notes after them.", "values": {"host_band_gap_eV": 5.49, "stable_charges": [2, 0], "further_charges_may_be_stable": true, "transition_levels": [{"charges": "+2/0", "above_valence_band_eV": 3.19, "below_conduction_band_eV": 2.3}]}, "structure": {"cell": {"a": 11.388, "b": 6.778, "c": 5.238}, "sites": [["Ca", "4a", 0, 0, 0], ["Ca", "4c", 0.2204, 0.25, 0.4922], ["Ge", "4c", 0.4039, 0.25, 0.9303], ["O", "4c", 0.0461, 0.25, 0.7124], ["O", "4c", 0.4072, 0.25, 0.2634], ["O", "8d", 0.1637, 0.5438, 0.2837]], "relaxed_in": "r²SCAN", "starting_structure": "a measured one from the Crystallography Open Database"}, "ground_state": {"method": "r²SCAN", "program": "our DFT code", "energy_above_hull_meV_per_atom": 0, "magnetic_order": "none"}, "notes_on_the_results": {"notes": ["Charges from +2 to 0 were calculated, in a supercell of 112 atoms whose images lie 12.5 Å apart. There, at one mean-value k-point, away from Γ, VASP relaxed 32 defect structures with PBEsol, and then, with r²SCAN, the best at each charge that the defect held. A relaxation stops, often at its first step in the second functional, once it is predicted to gain under 4 meV more in the first or 8 meV in the second, and that gain is counted. One that runs out of steps may have up to 50 meV left. The size correction (after Kumagai and Oba) uses a static permittivity of 7.6 to 8.1 by axis. Each of two sites of Ca had its own search through the charges. The numbers here are for the site Ca1, on which the defect costs least in r²SCAN, to within 0.05 eV, at a charge of 0.", "VASP then relaxed the perfect cell and three of the defect's structures in HSE06, on the same lattice. The perfect cell's atoms moved by up to 0.01 Å, which gained 0.04 eV, and the defect's structures were given the same moves beforehand. The valence-band top is the perfect cell's highest level, moved by r²SCAN's step from its k-point to the true top. The gap of 5.49 eV is HSE06's by our DFT code on r²SCAN's structure, plus the 0.03 eV by which relaxing widened it at the cell's k-point.", "With r²SCAN, VASP also relaxed the states that are stable or nearly so in a larger supercell, of 280 atoms whose images lie 16.9 Å apart, and corrected them likewise. That changed their energies by −0.05 eV at +2, −0.02 eV at +1 and 0.00 eV at 0. HSE06 wasn't run in that cell, and its energies at those charges are given the same changes.", "As the Fermi level rises through the gap, the defect's charge goes from +2 to 0. (+2/0) lies 3.19 eV above the valence-band top and 2.30 eV below the conduction-band bottom. It takes more than one electron at once (negative U), and there the charge +1 lies 0.45 eV higher. No negative state was found to be stable in the gap.", "Counting from the valence-band top, the study from r²SCAN's energies, in HSE06's gap of 5.46 eV on r²SCAN's structure, has (+2/0) at 3.16 eV.", "At a charge of +2, it has 6 O at 1.93 to 2.00 Å, where Ca had 6 O at 2.32 to 2.40 Å. At a charge of 0, it has 6 O at 2.25 to 2.55 Å, where Ca had 6 O at 2.32 to 2.40 Å.", "The defect's own relaxation in HSE06 gained 0.02 eV at +2, 0.01 eV at +1 and 0.01 eV at 0.", "The following capture's numbers are only for information, and aren't settled, since one of its two states isn't counted as stable. At a charge of +1 the defect can capture an electron from the conduction-band bottom, which frees 2.75 eV. The atoms then move, by 3.3 amu^½ Å in mass-weighted distance, and give 1.64 eV to phonons, so the emission peaks at 1.12 eV. Of that relaxation, 0.33 eV is the correction for the cell's size, mostly for the ions' polarisation beyond it. The motion and its forces are only those within the cell. By the forces that set off that motion, the phonons' mean energy is 50 meV, and so the Huang–Rhys factor is 32. That makes the band 0.68 eV wide at half its height in the cold, and 0.78 eV at 300 K. The two states' parabolas cross 0.19 eV up, which is the classical barrier to capture without light. Any error in HSE06's gap passes into these energies. This capture is at the level (+1/0), 2.74 eV above the valence-band top and 2.75 eV below the conduction-band bottom. That isn't among the levels above, since the state at a charge of +1 misses being stable by 0.45 eV where it comes nearest. In that state, with one unpaired electron and 38% of the atoms' spin on one Ge, it has 6 O at 2.09 to 2.21 Å, where Ca had 6 O at 2.32 to 2.40 Å.", "No run was made at a negative charge, since the search stops where PBEsol shows no level of the defect's own for more electrons, so such a state isn't ruled out.", "The levels on the other site are only for information, and are from r²SCAN's energies in the first supercell, counted from HSE06's valence-band top. On Ca2 it costs 0.62 eV more in mid-gap, and has (+2/0) at 2.89 eV.", "HSE06 often makes so wide a gap too narrow, by a few tenths of an eV or, in the widest, by over 2 eV, so levels may lie further from one edge or both than is given, and one just inside the true gap may be missed.", "The remaining notes are on the crystal's structure and ground state.", "Learned potentials relaxed some other structures of this formula and put them higher, and DFT didn't calculate them, so one may still be lower."]}, "run_times": {"this_property": ["Our DFT code, r²SCAN single point (28 atoms, 24 k-points): 15 s on 4 vCPUs (AMD EPYC).", "Our DFT code, HSE06 single point with band energies (28 atoms, 18 k-points, bands at 6 k-points): 3.6 min on 16 vCPUs (AMD EPYC).", "Our DFT code, r²SCAN single point with band energies (28 atoms, 64 k-points, bands at 4 k-points): 23 s on 16 vCPUs (AMD EPYC).", "Our DFT code, r²SCAN DFPT Γ-point phonons, permittivity and Born charges with their ground state (28 atoms, 24 k-points, further k-points of its own for the field's response): 71 s on 16 vCPUs (AMD EPYC).", "pydefect, finite-size charge corrections, 22 runs: 2 to 4 s each on 4 vCPUs, summing to 54 s.", "Its runs, timed or not, include those on the perfect crystal, and the semilocal search for the defect's structures."]}}